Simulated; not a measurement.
{"formula": "C7H5ClN2O2", "space_group": "P-1", "property": "band gap", "method": {"name": "HSE06, without phonons or spin–orbit coupling, but for the values that name the coupling", "program": "dft", "known_error": ""}, "notes": ["HSE06's band edges were sought on its k-mesh, at points where the ground state's bands lie at or near their edges, and where its own levels pointed to a narrower gap. So a place that symmetry doesn't fix is usually taken from those bands, and is only rough.", "Coordinates of k are in the reciprocal axes of the conventional cell."], "values": {"band_gap_eV": 3.07, "gap_type": "indirect", "valence_top_at": "zone-boundary point k = (0, 0, 0.5)", "conduction_bottom_at": "zone-boundary point k = (0.5, 0, 0.5)", "least_direct_gap_eV": 3.33, "least_direct_gap_at": "near k = (−0.09, 0.05, 0.44)", "band_gap_with_spin_orbit_eV": 3.07}, "structure": {"cell": {"a": 5.961, "b": 7.75, "c": 9.119, "alpha": 68.99, "beta": 73.66, "gamma": 86.26}, "sites": [["C", "2i", 0.088, 0.2248, 0.4144], ["C", "2i", 0.0854, 0.7364, 0.3459], ["C", "2i", 0.1057, 0.1869, 0.5735], ["C", "2i", 0.1181, 0.6747, 0.5974], ["C", "2i", 0.1393, 0.7369, 0.1859], ["C", "2i", 0.2356, 0.227, 0.1432], ["C", "2i", 0.2353, 0.5989, 0.7232], ["H", "2i", 0.0775, 0.1687, 0.1382], ["H", "2i", 0.1631, 0.623, 0.8384], ["H", "2i", 0.2406, 0.378, 0.0903], ["H", "2i", 0.3668, 0.5869, 0.4204], ["H", "2i", 0.3903, 0.1754, 0.0778], ["O", "2i", 0.2486, 0.1688, 0.3086], ["O", "2i", 0.4137, 0.5102, 0.7041], ["N", "2i", 0.1775, 0.7365, 0.0542], ["N", "2i", 0.2154, 0.653, 0.4499], ["Cl", "2i", 0.3195, 0.0697, 0.6533]], "relaxed_in": "r²SCAN+rVV10", "starting_structure": "a measured one from the Crystallography Open Database"}, "ground_state": {"method": "r²SCAN+rVV10", "program": "dft", "energy_above_hull_meV_per_atom": 395, "band_gap_eV": 2.24, "magnetic_order": "none"}, "notes_on_the_results": {"notes": ["Spin–orbit coupling doesn't change the gap in r²SCAN on this structure, and so is taken not to change HSE06's.", "The remaining notes are on the crystal's structure and ground state.", "Its volume ends 8% smaller than in the measured structure from which it began. The calculation leaves out thermal and zero-point expansion."]}, "run_times": {"this_property": ["HSE06 single point with band energies (34 atoms, 36 k-points, bands at 7 k-points): 20 s on 32 vCPUs (AMD EPYC).", "r²SCAN single point, 2 runs (34 atoms): 8 s (36 k-points) and 10 s (112 k-points) on 16 vCPUs (AMD EPYC).", "r²SCAN single point with band energies, 3 runs (34 atoms, 36 k-points): from 6 s (bands at 30 k-points) to 16 s (bands at 117 k-points) on 16 vCPUs (AMD EPYC), summing to 36 s.", "r²SCAN+SOC single point with band energies (34 atoms, 36 k-points, with a search for the band edges over many further k-points): 22 s on 16 vCPUs (AMD EPYC).", "Together these used 31 vCPU-minutes.", "Of these, the runs added for a study of the band edges with spin–orbit coupling (methods run: r²SCAN, r²SCAN+SOC) used 20 vCPU-minutes.", "A calculation may also rest on runs that weren't added for it."]}}